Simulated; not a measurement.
{"formula": "KLiTmF5", "space_group": "P2_1/c", "property": "electric field gradients and quadrupole couplings", "method": {"name": "r²SCAN", "program": "our DFT code", "known_error": "In our tests on 74 crystals, 83 quadrupole couplings of various elements lay typically 10% from the measured ones, and within 25% four times in five, though small ones can be far off."}, "notes": ["The gradients are for atoms at rest. Vzz is the tensor's principal value of largest size. A coupling is the size of eQVzz/h, for the isotope's tabulated quadrupole moment Q (Stone, IAEA, INDC(NDS)-0833, 2021). A site's number counts its element's sites in the structure's order.", "Any hyperfine field from the 4f moments of Tm is left out.", "The remaining notes are on the crystal's structure and ground state.", "Tm is calculated as trivalent, with its 4f electrons held in the core, so their moment and levels are left out. Its PAW file is pslibrary's, regenerated with an added f projector that was set by agreement with VASP.", "Tm's empty 4f level may really lie below the conduction band, and narrow the gap.", "The gap in r²SCAN is usually too narrow, unless a real 4f level lies inside it."], "values": {"sites": {"K": {"Vzz_1e21_V_per_m2": -1.23, "asymmetry": 0.59, "isotope": "39K", "quadrupole_coupling_size_MHz": 1.79, "highest_NQR_line_MHz": 0.948}, "Li": {"Vzz_1e21_V_per_m2": 0.099, "asymmetry": 0.36, "Vzz_axis": "at 78° to its shortest bond (to F)", "isotope": "7Li", "quadrupole_coupling_size_MHz": 0.096, "highest_NQR_line_MHz": 0.049}, "Tm": {"Vzz_1e21_V_per_m2": null}, "F1": {"Vzz_1e21_V_per_m2": 2.7, "asymmetry": 0.57}, "F2": {"Vzz_1e21_V_per_m2": 1.58, "asymmetry": 0.59}, "F3": {"Vzz_1e21_V_per_m2": 2.08, "asymmetry": 0.73}, "F4": {"Vzz_1e21_V_per_m2": 2.29, "asymmetry": 0.52}, "F5": {"Vzz_1e21_V_per_m2": 2.71, "asymmetry": 0.42}}}, "structure": {"cell": {"a": 6.343, "b": 11.642, "c": 6.183, "beta": 113.72}, "sites": [["K", "4e", 0.0541, 0.1509, 0.0408], ["Li", "4e", 0.4395, 0.7462, 0.5393], ["Tm", "4e", 0.3177, 0.5023, 0.1804], ["F", "4e", 0.0448, 0.5098, 0.8272], ["F", "4e", 0.2744, 0.6928, 0.2225], ["F", "4e", 0.2912, 0.1733, 0.7783], ["F", "4e", 0.3349, 0.5298, 0.5488], ["F", "4e", 0.4644, 0.1041, 0.4652]], "relaxed_in": "r²SCAN", "starting_structure": "a calculated one from the Materials Project"}, "ground_state": {"method": "r²SCAN", "program": "our DFT code", "energy_above_hull_meV_per_atom": 0, "magnetic_order_without_4f_moments": "none"}, "notes_on_the_results": {"notes": ["In 10²¹ V/m², Vzz comes out as −7.82 (asymmetry 0.57) at Tm. That isn't given as a value, since the 4f electrons are frozen as a round shell, which leaves out their own gradient."]}, "run_times": {"this_property": ["Our DFT code, r²SCAN single point with electric field gradients (32 atoms, 108 k-points): 14 s on 16 vCPUs (AMD EPYC)."]}}